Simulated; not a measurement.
{"formula": "HfZrO4", "space_group": "Cmmm", "property": "a dopant's or impurity's charge states, levels and formation energy", "of": {"defect": "Ag on Hf's site"}, "series": ["Guests on Hf's site in HfZrO4 (Cmmm)", "Ag on Hf's site in different crystals"], "results": {"r²SCAN": {"method": {"name": "r²SCAN supercell at one k-point, searched from several starting structures in PBEsol, corrected for its size, and set against HSE06's band edges, with the energies of the states that are stable or nearly so from a larger supercell of 144 atoms", "program": "VASP 6.6.1 for the supercells and the alignment of the band edges, and our DFT code for the host's permittivities, gap in HSE06 and competing phases, with our own scripts for the search, the relaxations and the size correction", "known_error": "As it's run here, against 33 measured levels of 4d and 5d metals on a site (21 in Si or Ge), this method was 0.18 eV off on average, or 14% of the gap (35% at worst), and mostly too high, where guessing mid-gap is 26% off. Any that it didn't find in the gap (5) count as at its edge. That passed our mark. The tests of the method as it's run here weren't blind: the calculation, and our rules for which values count, were refined after results on those cases had been seen, though nothing was fitted to them. Formation energies were checked only for 8 interstitial 3d metals in Si, and were 0.43 eV (16%) from measured ones on average, and mostly too low.", "formation_energies": "They are VASP's, all lowered by 0.13 eV, which is our DFT code's difference from it on single points at a charge of −3, each with its own elements. That is because VASP's PAW files here are lighter. At a charge of +1 the shifted energy still lies about 0.20 eV above our DFT code's."}, "values": {"host_band_gap_in_HSE06_eV": 5.3, "stable_charges": [1, 0, -1, -2, -3], "transition_levels": [{"charges": "+1/0", "above_valence_band_eV": 0.93, "below_conduction_band_eV": 4.37}, {"charges": "0/-1", "above_valence_band_eV": 1.18, "below_conduction_band_eV": 4.12}, {"charges": "-1/-2", "above_valence_band_eV": 1.88, "below_conduction_band_eV": 3.42}, {"charges": "-2/-3", "above_valence_band_eV": 2.64, "below_conduction_band_eV": 2.66}], "formation_energy_with_fermi_level_at_valence_band_top_eV": {"+1": 2.96, "0": 3.89, "-1": 5.07, "-2": 6.95, "-3": 9.58}, "formation_energy_with_fermi_level_in_mid_gap_eV": 1.64, "growth_for_these_energies": {"favours_the_defect": "most", "chemical_potentials_from_elements_at_0_K_eV": {"Ag": 0.0, "Hf": -9.21}, "in_equilibrium_with": ["the phases into which the crystal would decompose, in its place", "elemental Ag", "O₂ gas at 1000 K and 1 bar", "solid HfO₂ from the Materials Project"]}, "unpaired_electrons": {"+1": 0, "0": 1, "-1": null, "-2": 1, "-3": 0}}, "bader_charges": {"method": "Bader's partition of r²SCAN's density in our DFT code, on VASP's structures and spins, in units of e. They are usually much smaller than formal charges.", "by_the_cell's_charge": {"+1": {"guest": 1.59, "atom_that_it_replaces": 2.75, "nearest_neighbours": [{"element": "O", "count": 6, "mean_charge": -1.11, "in_the_perfect_crystal": -1.37}]}, "0": {"guest": 1.45, "atom_that_it_replaces": 2.75, "nearest_neighbours": [{"element": "O", "count": 6, "mean_charge": -1.17, "in_the_perfect_crystal": -1.37}]}, "−1": {"guest": 1.3, "atom_that_it_replaces": 2.75, "nearest_neighbours": [{"element": "O", "count": 6, "mean_charge": -1.22, "in_the_perfect_crystal": -1.37}]}, "−2": {"guest": 1.09, "atom_that_it_replaces": 2.75, "nearest_neighbours": [{"element": "O", "count": 6, "mean_charge": -1.27, "in_the_perfect_crystal": -1.37}]}, "−3": {"guest": 0.72, "atom_that_it_replaces": 2.75, "nearest_neighbours": [{"element": "O", "count": 6, "mean_charge": -1.29, "in_the_perfect_crystal": -1.37}]}}}, "second_code": {"method": "Our DFT code repeated the stable states in r²SCAN as single points on VASP's structures and spins, with its own PAW files and its own energies of the elements. It then searched each for a lower electronic state, with the spin free and the atoms held. The structures, the band edges, any change in a larger supercell and any hydrogen-like estimate are taken from the first calculation, so those aren't checked.", "levels_above_valence_band": {"(+1/0)": {"VASP_eV": 0.93, "dft_eV": 0.99, "difference_as_percent_of_the_gap": 1.3}, "(0/−1)": {"VASP_eV": 1.18, "dft_eV": 1.24, "difference_as_percent_of_the_gap": 1.0}, "(−1/−2)": {"VASP_eV": 1.88, "dft_eV": 1.92, "difference_as_percent_of_the_gap": 0.9}, "(−2/−3)": {"VASP_eV": 2.64, "dft_eV": 2.67, "difference_as_percent_of_the_gap": 0.6}}, "formation_energy_from_the_elements_in_mid_gap": {"VASP_eV": 10.97, "dft_eV": 10.85, "difference_as_percent": -1.2}, "search_by_charge": {"+1": "It found no state more than 0.05 eV lower.", "0": "It found no state more than 0.05 eV lower.", "−1": "It found no state more than 0.05 eV lower.", "−2": "It found no state more than 0.05 eV lower.", "−3": "It found no state more than 0.05 eV lower."}}, "g0w0": {"method": "Our DFT code ran G₀W₀ from r²SCAN, without spin–orbit coupling, on the host's own cell, with a k-mesh of 5×3×3, and on the defect's closed shells, with the supercell's 72 sites and one k-point. A closed shell's quasiparticle gives the level with the atoms held, and our own code corrects that for the cell's size, taking its charge as a point. VASP's energy of the relaxation that follows is added where an electron leaves, and subtracted where one arrives. A level that takes several electrons at once is the mean of its steps. These levels weren't converged in the cell's size or checked against measurements, and a d or f level can depend strongly on the functional from which G₀W₀ starts.", "host's_gap_eV": 5.73, "levels": {"(+1/0)": {"r²SCAN's_level_as_percent_of_HSE06's_gap": 17, "G₀W₀'s_level_above_its_valence_band_eV": 0.9, "as_percent_of_its_gap": 16, "steps": [{"from_charge": 1, "to_charge": 0, "G₀W₀'s_level_with_the_atoms_held_eV": 1.76, "r²SCAN's_relaxation_energy_eV": 0.82, "change_in_a_larger_supercell_eV": -0.04}]}, "(−2/−3)": {"r²SCAN's_level_as_percent_of_HSE06's_gap": 50, "G₀W₀'s_level_above_its_valence_band_eV": 2.77, "as_percent_of_its_gap": 48, "steps": [{"from_charge": -3, "to_charge": -2, "G₀W₀'s_level_with_the_atoms_held_eV": 1.82, "r²SCAN's_relaxation_energy_eV": 0.85, "change_in_a_larger_supercell_eV": 0.09}]}}}}, "HSE06": {"method": {"name": "HSE06 supercell at one k-point, with the atoms relaxed from where r²SCAN left them after a search in PBEsol, and also from where the other hybrid did, and corrected for its size, with r²SCAN's changes of energy in a larger supercell of 144 atoms", "program": "Our DFT code, after the semilocal runs in VASP 6.6.1, with our own scripts for the search, the relaxations and the size correction", "known_error": "As it's run here, against 33 measured levels of 4d and 5d metals on a site (21 in Si or Ge), this method was 0.12 eV off on average, or 10% of the gap (32% at worst), and mostly too high, where guessing mid-gap is 26% off. Any that it didn't find in the gap (6) count as at its edge. That passed our mark. The tests of the method as it's run here weren't blind: the calculation, and our rules for which values count, were refined after results on those cases had been seen, though nothing was fitted to them."}, "values": {"host_band_gap_eV": 5.36, "stable_charges": [1, 0, -1, -2, -3], "transition_levels": [{"charges": "+1/0", "above_valence_band_eV": 0.75, "below_conduction_band_eV": 4.61}, {"charges": "0/-1", "above_valence_band_eV": 0.95, "below_conduction_band_eV": 4.4}, {"charges": "-1/-2", "above_valence_band_eV": 1.65, "below_conduction_band_eV": 3.7}, {"charges": "-2/-3", "above_valence_band_eV": 2.55, "below_conduction_band_eV": 2.8}], "capture_of_a_carrier": {"charge_before": -2, "captures": "electron", "zero_phonon_line_eV": 2.8, "relaxation_energy_eV": 1.09, "mean_phonon_energy_meV": 70, "huang_rhys_factor": 15.4, "classical_barrier_to_nonradiative_capture_eV": 0.68, "emission_peak_if_radiative_eV": 1.72, "emission_width_at_300_K_eV": 0.7}}}, "DD-RSH-CAM": {"method": {"name": "DD-RSH-CAM supercell at one k-point, with the atoms relaxed from where r²SCAN left them after a search in PBEsol, and also from where the other hybrid did, and corrected for its size, with r²SCAN's changes of energy in a larger supercell of 144 atoms", "program": "Our DFT code, after the semilocal runs in VASP 6.6.1, with our own scripts for the search, the relaxations and the size correction", "known_error": "As it's run here, against 31 measured levels of 4d and 5d metals on a site (21 in Si or Ge), this method was 0.17 eV off on average, or 13% of the gap (32% at worst), and mostly too high, where guessing mid-gap is 25% off. Any that it didn't find in the gap (6) count as at its edge. That passed our mark. It gave no value for 2 more. The tests of the method as it's run here weren't blind: the calculation, and our rules for which values count, were refined after results on those cases had been seen, though nothing was fitted to them."}, "values": {"host_band_gap_eV": 6.52, "stable_charges": [1, -1, -2, -3], "further_charges_may_be_stable": true, "transition_levels": [{"charges": "+1/-1", "above_valence_band_eV": 1.25, "below_conduction_band_eV": 5.27}, {"charges": "-1/-2", "above_valence_band_eV": 2.16, "below_conduction_band_eV": 4.36}, {"charges": "-2/-3", "above_valence_band_eV": 3.1, "below_conduction_band_eV": 3.42}], "capture_of_a_carrier": {"charge_before": -2, "captures": "electron", "zero_phonon_line_eV": 3.42, "relaxation_energy_eV": 1.28, "mean_phonon_energy_meV": 72, "huang_rhys_factor": 17.7, "classical_barrier_to_nonradiative_capture_eV": 0.9, "emission_peak_if_radiative_eV": 2.14, "emission_width_at_300_K_eV": 0.76}}}}, "formation_energy_from_the_elements_in_mid_gap": {"about": "The guest comes from its element at 0 K, and any atom that it replaces returns to its own, so no compound limits their chemical potentials. The Fermi level is in the middle of HSE06's gap, and each method has its own lowest charge there. The elements have r²SCAN's structures and magnetic orders in each method, but for weak moments and moves worth under 0.05 eV, and any change that r²SCAN found in a larger supercell is added in each. Unless it's noted otherwise, the r²SCAN and rev-vdW-DF2 values are VASP's, shifted by our DFT code's difference from it on single points in r²SCAN. The HSE06 value comes from the same code and supercells as its levels, with no dispersion forces. The rev-vdW-DF2 value comes from single points in VASP on r²SCAN's structures and spins, at each charge within 0.5 eV of the lowest in r²SCAN. HSE06's and rev-vdW-DF2's formation energies haven't been checked against measurements. HSE06's value rests on elemental Hf, and a hybrid is poorly suited to a metal with partly filled d bands.", "r²SCAN": {"program": "VASP, shifted towards our DFT code", "charge": -3, "energy_eV": 10.85}, "HSE06": {"program": "our DFT code", "charge": -3, "energy_eV": 10.86, "by_charge_with_fermi_level_at_valence_band_top_eV": {"+1": 12.99, "0": 13.74, "−1": 14.69, "−2": 16.34, "−3": 18.9}}, "rev-vdW-DF2": {"program": "VASP, shifted towards our DFT code", "charge": -3, "energy_eV": 10.29}, "agreement": {"on_the_sign": "they agree", "spread_eV": 0.57, "spread_as_percent_of_the_mean_size": 5}}, "explaining_quantities": {"about": "These are for the first supercell, and the charges that came out stable, except those whose energy is only an estimate. Each functional relaxes from the last one's structure, and stops once it's predicted to gain under 8 meV more (16 in r²SCAN, after its first step), so distances may be a few hundredths of an Å off its own minimum, or still the last one's. One k-point can split bonds that should be equal, by as much as 6% for a soft centre in a narrow gap, and so a splitting of that size doesn't show a real distortion. A guest's move off its site may be false too. Orbitals are Kohn–Sham ones at the supercell's one k-point, which misses the band edges, and count from that functional's own valence-band top with no correction for the cell's charge, so they aren't transition levels. The nearest atoms needn't all be bonded.", "host_band_edges_on_r²SCAN's_structure_with_the_mean_potentials_aligned": {"r²SCAN": {"valence_band_top_eV": 0.0, "conduction_band_bottom_eV": 4.17}, "HSE06": {"valence_band_top_eV": -0.7, "conduction_band_bottom_eV": 4.59}}, "host_static_permittivity_in_r²SCAN_principal_values": [27.3, 30.3, 32.2], "r²SCAN": {"moments_and_shares": "within VASP's atomic spheres", "nearest_atoms_of_the_replaced_atom_Å": {"O": [2.08, 2.08, 2.09, 2.09, 2.09, 2.09]}, "by_charge": {"+1": {"no_atom_moved_in_this_functional": true, "nearest_atoms_Å": {"O": [2.03, 2.04, 2.04, 2.05, 2.05, 2.05]}, "guest_off_its_site_Å": 0.0, "largest_move_of_a_host_atom_Å": 0.05, "the_cell's_moment_μB": 0, "highest_filled_orbital": {"eV": -0.13, "percent_on_the_guest": 0}, "lowest_empty_orbital": {"eV": 0.55, "percent_on_the_guest": 34}}, "0": {"no_atom_moved_in_this_functional": true, "nearest_atoms_Å": {"O": [2.03, 2.04, 2.06, 2.06, 2.23, 2.23]}, "guest_off_its_site_Å": 0.0, "largest_move_of_a_host_atom_Å": 0.14, "the_cell's_moment_μB": 1, "moment_on_the_guest_μB": 0.31, "highest_filled_orbital": {"eV": 0.03, "percent_on_the_guest": 30}, "lowest_empty_orbital": {"eV": 0.77, "percent_on_the_guest": 38}}, "-1": {"is_settled": false, "no_atom_moved_in_this_functional": true, "nearest_atoms_Å": {"O": [2.13, 2.13, 2.2, 2.2, 2.2, 2.2]}, "guest_off_its_site_Å": 0.0, "largest_move_of_a_host_atom_Å": 0.12, "the_cell's_moment_μB": 2, "moment_on_the_guest_μB": 0.77, "highest_filled_orbital": {"eV": 0.22, "percent_on_the_guest": 36}, "lowest_empty_orbital": {"eV": 1.3, "percent_on_the_guest": 43}}, "-2": {"no_atom_moved_in_this_functional": true, "nearest_atoms_Å": {"O": [2.13, 2.14, 2.21, 2.21, 2.44, 2.44]}, "guest_off_its_site_Å": 0.0, "largest_move_of_a_host_atom_Å": 0.35, "the_cell's_moment_μB": 1, "moment_on_the_guest_μB": 0.5, "highest_filled_orbital": {"eV": 0.85, "percent_on_the_guest": 48}, "lowest_empty_orbital": {"eV": 1.68, "percent_on_the_guest": 55}}, "-3": {"nearest_atoms_Å": {"O": [2.22, 2.22, 2.4, 2.4, 2.43, 2.43]}, "guest_off_its_site_Å": 0.03, "largest_move_of_a_host_atom_Å": 0.33, "the_cell's_moment_μB": 0, "highest_filled_orbital": {"eV": 1.78, "percent_on_the_guest": 68}, "lowest_empty_orbital": {"eV": 4.32, "percent_on_the_guest": 0}}}}, "HSE06": {"moments_and_shares": "Hirshfeld's and Voronoi's, in our DFT code", "nearest_atoms_of_the_replaced_atom_Å": {"O": [2.09, 2.09, 2.1, 2.1, 2.1, 2.1]}, "by_charge": {"+1": {"guest_off_its_site_Å": 0.0, "largest_move_of_a_host_atom_Å": 0.09, "the_cell's_moment_μB": 0, "highest_filled_orbital": {"eV": -0.15, "percent_on_the_guest": 0}, "lowest_empty_orbital": {"eV": 1.74, "percent_on_the_guest": 31}}, "0": {"nearest_atoms_Å": {"O": [2.02, 2.02, 2.06, 2.06, 2.22, 2.22]}, "guest_off_its_site_Å": 0.0, "largest_move_of_a_host_atom_Å": 0.13, "the_cell's_moment_μB": 1, "moment_on_the_guest_μB": 0.32, "highest_filled_orbital": {"eV": 0.03, "percent_on_the_guest": 22}, "lowest_empty_orbital": {"eV": 1.93, "percent_on_the_guest": 32}}, "-1": {"nearest_atoms_Å": {"O": [2.13, 2.13, 2.19, 2.19, 2.19, 2.19]}, "guest_off_its_site_Å": 0.0, "largest_move_of_a_host_atom_Å": 0.1, "the_cell's_moment_μB": 2, "moment_on_the_guest_μB": 0.82, "highest_filled_orbital": {"eV": 0.07, "percent_on_the_guest": 25}, "lowest_empty_orbital": {"eV": 2.36, "percent_on_the_guest": 39}}, "-2": {"nearest_atoms_Å": {"O": [2.15, 2.15, 2.2, 2.2, 2.43, 2.43]}, "guest_off_its_site_Å": 0.0, "largest_move_of_a_host_atom_Å": 0.34, "the_cell's_moment_μB": 1, "moment_on_the_guest_μB": 0.55, "highest_filled_orbital": {"eV": 0.65, "percent_on_the_guest": 34}, "lowest_empty_orbital": {"eV": 2.87, "percent_on_the_guest": 52}}, "-3": {"nearest_atoms_Å": {"O": [2.24, 2.24, 2.41, 2.41, 2.43, 2.43]}, "guest_off_its_site_Å": 0.03, "largest_move_of_a_host_atom_Å": 0.33, "the_cell's_moment_μB": 0, "highest_filled_orbital": {"eV": 1.65, "percent_on_the_guest": 59}, "lowest_empty_orbital": {"eV": 5.47, "percent_on_the_guest": 0}}}}, "DD-RSH-CAM": {"moments_and_shares": "Hirshfeld's and Voronoi's, in our DFT code", "nearest_atoms_of_the_replaced_atom_Å": {"O": [2.09, 2.09, 2.09, 2.09, 2.1, 2.1]}, "by_charge": {"+1": {"nearest_atoms_Å": {"O": [2.09, 2.09, 2.09, 2.09]}, "guest_off_its_site_Å": 0.0, "largest_move_of_a_host_atom_Å": 0.09, "the_cell's_moment_μB": 0, "highest_filled_orbital": {"eV": -0.15, "percent_on_the_guest": 0}, "lowest_empty_orbital": {"eV": 3.04, "percent_on_the_guest": 31}}, "-1": {"nearest_atoms_Å": {"O": [2.14, 2.14, 2.19, 2.19, 2.19, 2.19]}, "guest_off_its_site_Å": 0.0, "largest_move_of_a_host_atom_Å": 0.1, "the_cell's_moment_μB": 2, "moment_on_the_guest_μB": 0.85, "highest_filled_orbital": {"eV": -0.14, "percent_on_the_guest": 0}, "lowest_empty_orbital": {"eV": 3.58, "percent_on_the_guest": 39}}, "-2": {"nearest_atoms_Å": {"O": [2.16, 2.16, 2.2, 2.2, 2.43, 2.43]}, "guest_off_its_site_Å": 0.0, "largest_move_of_a_host_atom_Å": 0.34, "the_cell's_moment_μB": 1, "moment_on_the_guest_μB": 0.6, "highest_filled_orbital": {"eV": 0.53, "percent_on_the_guest": 27}, "lowest_empty_orbital": {"eV": 4.32, "percent_on_the_guest": 56}}, "-3": {"nearest_atoms_Å": {"O": [2.27, 2.27, 2.42, 2.42, 2.44, 2.44]}, "guest_off_its_site_Å": 0.02, "largest_move_of_a_host_atom_Å": 0.34, "the_cell's_moment_μB": 0, "highest_filled_orbital": {"eV": 1.3, "percent_on_the_guest": 54}, "lowest_empty_orbital": {"eV": 6.62, "percent_on_the_guest": 0}}}}}, "structure": {"host": {"relaxed_in": "r²SCAN", "relaxed_by": "our DFT code", "cell": {"a": 6.855, "b": 6.871, "c": 3.238}, "sites": [["Hf", "2a", 0, 0, 0], ["Zr", "2c", 0.5, 0, 0.5], ["O", "4g", 0.3043, 0, 0], ["O", "4j", 0, 0.1935, 0.5]], "starting_structure": "a calculated one from the Materials Project"}, "defect_in_r²SCAN": {"supercell_vectors_Å": [[6.855, -6.871, 0.0], [-6.855, -6.871, 0.0], [0.0, 0.0, -9.715]], "the_16_nearest_atoms_from_the_guest_by_charge_Å": {"+1": [["O", 2.03, -0.01, 0.0], ["O", -2.04, 0.0, 0.0], ["O", -0.01, -1.3, -1.58], ["O", 0.0, 1.3, 1.58], ["O", 0.01, 1.3, -1.59], ["O", -0.02, -1.3, 1.59], ["Hf", -0.01, 0.0, -3.24], ["Hf", 0.0, 0.0, 3.25], ["O", 1.34, -3.44, 0.0], ["O", -1.35, 3.44, 0.0], ["O", 1.34, 3.45, 0.0], ["O", -1.35, -3.45, 0.0], ["Zr", 3.41, 0.0, -1.64], ["Zr", 3.42, 0.0, 1.64], ["Zr", -3.42, 0.0, 1.64], ["Zr", -3.42, 0.0, -1.64]], "0": [["O", 0.0, -1.29, 1.58], ["O", 0.0, 1.29, -1.58], ["O", 2.06, 0.0, 0.0], ["O", -2.06, 0.0, 0.0], ["O", 0.01, -1.39, -1.74], ["O", -0.01, 1.39, 1.75], ["Hf", 0.0, 0.0, -3.23], ["Hf", 0.0, 0.01, 3.24], ["O", -1.35, -3.44, 0.0], ["O", 1.35, 3.44, 0.01], ["O", 1.35, -3.44, 0.0], ["O", -1.35, 3.45, 0.01], ["Zr", 3.4, 0.0, -1.63], ["Zr", -3.41, 0.0, -1.62], ["Zr", -3.4, 0.0, 1.63], ["Zr", 3.41, 0.0, 1.63]], "-1, not settled": [["O", 2.13, 0.0, 0.0], ["O", -2.13, 0.0, 0.0], ["O", 0.0, 1.38, 1.72], ["O", 0.0, 1.38, -1.72], ["O", 0.0, -1.38, 1.72], ["O", 0.0, -1.38, -1.72], ["Hf", 0.0, 0.0, -3.23], ["Hf", 0.0, 0.0, 3.23], ["O", 1.35, 3.44, 0.0], ["O", -1.35, 3.45, 0.0], ["O", -1.35, -3.45, 0.0], ["O", 1.35, -3.45, 0.0], ["Zr", 3.41, 0.0, -1.61], ["Zr", 3.41, 0.0, 1.61], ["Zr", -3.41, 0.0, 1.61], ["Zr", -3.41, 0.0, -1.61]], "-2": [["O", -2.13, 0.0, 0.0], ["O", 2.14, 0.0, 0.0], ["O", 0.01, -1.38, 1.73], ["O", 0.0, 1.38, -1.73], ["O", 0.0, -1.5, -1.92], ["O", 0.01, 1.5, 1.92], ["Hf", 0.0, 0.0, -3.22], ["Hf", 0.0, 0.01, 3.22], ["O", -1.35, -3.45, 0.0], ["O", -1.35, 3.45, 0.0], ["O", 1.36, -3.45, 0.0], ["O", 1.36, 3.45, 0.0], ["Zr", -3.39, 0.0, -1.61], ["Zr", -3.39, 0.0, 1.61], ["Zr", 3.4, 0.01, 1.61], ["Zr", 3.4, 0.0, -1.61]], "-3": [["O", 2.22, -0.03, 0.0], ["O", -2.22, -0.03, 0.0], ["O", 0.0, 1.46, 1.91], ["O", 0.0, 1.46, -1.91], ["O", 0.0, -1.51, 1.9], ["O", 0.0, -1.51, -1.9], ["Hf", 0.0, -0.03, -3.21], ["Hf", 0.0, -0.03, 3.21], ["O", 1.35, 3.43, 0.0], ["O", -1.35, 3.43, 0.0], ["O", -1.35, -3.48, 0.0], ["O", 1.35, -3.48, 0.0], ["Zr", 3.4, -0.03, 1.6], ["Zr", -3.4, -0.03, -1.6], ["Zr", 3.4, -0.03, -1.6], ["Zr", -3.4, -0.03, 1.6]]}}}, "notes": {"on all the methods": ["Charges from +1 to −3 were calculated, in a supercell of 72 atoms whose images lie 9.7 Å apart. There, at one mean-value k-point, away from Γ, VASP relaxed 54 defect structures with PBEsol, and then, with r²SCAN, the best at each charge that the defect held. A relaxation stops, often at its first step in the second functional, once it is predicted to gain under 4 meV more in the first or 8 meV in the second (16 after its first step), and that gain is counted. One that runs out of steps may have up to 50 meV left. The size correction (after Kumagai and Oba) uses a static permittivity of 27 to 32 by axis. Of the structures in PBEsol, 20 began from random distortions, at charges of +1, 0, −1, −2 and −3. Where PBEsol left other forms near the best there, the lowest few were relaxed in r²SCAN too. Last, at +1, eleven in PBEsol began with two of the host's O atoms joined. That stage found no clearly lower state that is counted.", "Only the nearest neighbours are listed, so longer bonds may be left out.", "Every value leaves out spin–orbit coupling, which in r²SCAN hardly changes the host's gap.", "The host was relaxed with its symmetry kept. On a coarser k-mesh that both codes took, VASP's gap with the supercell's PAW files differs from our DFT code's in HSE06 by −0.014 eV (−0.3%), and in DD-RSH-CAM by −0.007 eV (−0.1%).", "DD-RSH-CAM's share of exact exchange comes from the electronic permittivity in r²SCAN, and wasn't made self-consistent. Fitted to the screening in the random-phase approximation on r²SCAN's bands, its inverse range is 1.44 Å⁻¹.", "The search can still miss a lower structure. In 91 settled defects of a random sample, twelve further random starting structures at each charge that they held lowered the least energy at some Fermi level by over 0.1 eV in 11, in r²SCAN's first supercell. The median of those falls was 0.4 eV (17% of the gap), and the largest 1.9 eV. Counting unstable charges too, 27 of 424 states fell by over 0.1 eV. This record's values include no such further random structures.", "To scale any error here, 0.1 eV is 1.9% of this crystal's gap in HSE06. The tests and other runs of ours that the methods' notes cite mostly used earlier builds of the programs."], "on r²SCAN": ["Aligned by the mean electrostatic potential, HSE06's valence-band top lies 0.70 eV below r²SCAN's, and its conduction-band bottom 0.42 eV above r²SCAN's, whose gap is 4.17 eV with the supercell's settings. Unless it is said below, a deep level stays put while those edges move, so its depth changes by that edge's shift.", "With r²SCAN, VASP also relaxed the states that are stable or nearly so in a larger supercell, of 144 atoms whose images lie 13.7 Å apart, and corrected them likewise. That changed their energies by +0.09 eV at +1, +0.05 eV at 0, +0.03 eV at −1, +0.06 eV at −2 and +0.15 eV at −3. The results include those changes, while the structures and the relaxation that follows a capture are the first cell's. Any other charge takes the change of the nearest one that was repeated. Counting from the valence-band top, the first cell alone gave (+1/0) at 0.96 eV; (0/−1) at 1.20 eV; (−1/−2) at 1.85 eV; (−2/−3) at 2.55 eV. A still larger cell might move the formation energy by up to as much again, either way.", "At a charge of −3, it has 6 O at 2.22 to 2.43 Å, where Hf had 6 O at 2.09 Å. At a charge of −2, with one unpaired electron and 52% of the atoms' spin on one Ag, it has 6 O at 2.13 to 2.44 Å, where Hf had 6 O at 2.09 Å. At a charge of −1, with two unpaired electrons and 41% of the atoms' spin on one Ag, it has 6 O at 2.13 to 2.20 Å, where Hf had 6 O at 2.09 Å. At a charge of 0, with one unpaired electron and 76% of the atoms' spin on one Ag and two O, it has 6 O at 2.03 to 2.23 Å, where Hf had 6 O at 2.09 Å. At a charge of +1, it has 6 O at 2.04 Å, where Hf had 6 O at 2.09 Å.", "These energies put the crystal 53 meV per atom above its competing phases of other formulas, so it is taken as level with them, which narrows the chemical potentials' range or fixes them.", "Of that relaxation, 0.39 eV is the correction for the cell's size, mostly for the ions' polarisation beyond it. The motion and its forces are only those within the cell. By the forces that set off that motion, the phonons' mean energy is 68 meV, and so the Huang–Rhys factor is 15. That makes the band 0.62 eV wide at half its height in the cold, and 0.67 eV at 300 K. The two states' parabolas cross 0.65 eV up, which is the classical barrier to capture without light. Any error in HSE06's gap passes into these energies. Stiff modes rule the phonons' mean energy, so the Huang–Rhys factor is a lower bound. This isn't the light of a transition within Ag's own d or f shells, which wasn't calculated. The electron is taken from its band's edge, though by this method it first traps itself in this crystal, by 0.37 eV, which would lower the zero-phonon line by as much. In our tests of an earlier version of this method in GaN, emission peaks were 0.15 to 0.9 eV too low, or 4 to 26% of its gap.", "Where Ag has a partly filled d or f shell, its levels are less sure, since r²SCAN misplaces such a shell. The spin isn't settled, since in the first supercell, with no unpaired electrons the charge of −1 lies only about 0.13 eV higher than with two.", "O₂ is taken as no richer than at 1000 K and 1 bar, and all else is at 0 K. With the Fermi level less than 2.10 eV below the conduction-band bottom its energy is below zero, so it would form until it had pushed the Fermi level back. No growth is in equilibrium with so unstable a crystal. ", "HSE06 often makes so wide a gap too narrow, by a few tenths of an eV or, in the widest, by over 2 eV, so levels may lie further from one edge or both than is given, and one just inside the true gap may be missed. The edges' error also passes into the formation energies of charged states, and of those with a shallow or localised carrier.", "The chemical potentials rest on energies at 0 K in r²SCAN, by our DFT code, of the elements, the host and any competing phases, each relaxed within its symmetry and searched for lower magnetic states in small cells. Those phases were picked from lists of known and predicted crystals by earlier calculations and learned potentials' estimates, so one may have been missed. Unmeasured cells that seem to be only the host with a little of the guest weren't counted."], "on HSE06": ["Our DFT code then relaxed the perfect cell and seven of the defect's structures in HSE06, on the same lattice. The perfect cell's atoms moved by up to 0.01 Å, which gained 0.09 eV, and the defect's structures were given the same moves beforehand. The valence-band top and the gap of 5.36 eV are HSE06's by our DFT code for the crystal's own cell, whose atoms were relaxed likewise, but on a k-mesh and with its symmetry kept. That widened the gap by 0.06 eV.", "At each structure's end our DFT code searched for a lower electronic state, with the net spin free. The atoms were held in that search, so it can miss a state that is lower only once they have moved. For the states that count it found none more than 0.03 eV lower.", "At a charge of +1 the defect was also relaxed from the structure and spin that it has in DD-RSH-CAM, which gave no clearly lower state that it holds tightly.", "With r²SCAN, VASP also relaxed the states that are stable or nearly so in a larger supercell, of 144 atoms whose images lie 13.7 Å apart, and corrected them likewise. That changed their energies by +0.09 eV at +1, +0.05 eV at 0, +0.03 eV at −1, +0.06 eV at −2 and +0.15 eV at −3. HSE06 wasn't run in that cell, and its energies at those charges are given the same changes. Any other charge takes the change of the nearest one that was repeated.", "As the Fermi level rises through the gap, the defect's charge goes from +1 to 0, then −1, then −2, then −3. (+1/0) lies 0.75 eV above the valence-band top and 4.61 eV below the conduction-band bottom. (0/−1) lies 0.95 eV above the valence-band top and 4.40 eV below the conduction-band bottom. (−1/−2) lies 1.65 eV above the valence-band top and 3.70 eV below the conduction-band bottom. (−2/−3) lies 2.55 eV above the valence-band top and 2.80 eV below the conduction-band bottom.", "Counting from the valence-band top, the study from r²SCAN's energies, in HSE06's gap of 5.30 eV on r²SCAN's structure, has (+1/0) at 0.93 eV; (0/−1) at 1.18 eV; (−1/−2) at 1.88 eV; (−2/−3) at 2.64 eV.", "At a charge of −3, it has 6 O at 2.24 to 2.43 Å, where Hf had 6 O at 2.10 Å. At a charge of −2, with one unpaired electron and 54% of the atoms' spin on one Ag, it has 6 O at 2.15 to 2.43 Å, where Hf had 6 O at 2.10 Å. At a charge of −1, with two unpaired electrons and 41% of the atoms' spin on one Ag, it has 6 O at 2.13 to 2.19 Å, where Hf had 6 O at 2.10 Å. At a charge of 0, with one unpaired electron and 77% of the atoms' spin on one Ag and two O, it has 6 O at 2.02 to 2.22 Å, where Hf had 6 O at 2.10 Å.", "The defect's own relaxation in HSE06 gained 0.07 eV at +1, 0.03 eV at 0, 0.01 eV at −1, 0.01 eV at −2 and 0.00 eV at −3.", "At a charge of −2 the defect can capture an electron from the conduction-band bottom, which frees 2.80 eV. The atoms then move, by 1.7 amu^½ Å in mass-weighted distance, and give 1.09 eV to phonons, so the emission peaks at 1.72 eV. Of that relaxation, 0.37 eV is the correction for the cell's size, mostly for the ions' polarisation beyond it. The motion and its forces are only those within the cell. By the forces that set off that motion, the phonons' mean energy is 70 meV, and so the Huang–Rhys factor is 15. That makes the band 0.65 eV wide at half its height in the cold, and 0.70 eV at 300 K. The two states' parabolas cross 0.68 eV up, which is the classical barrier to capture without light. Any error in HSE06's gap passes into these energies. Stiff modes rule the phonons' mean energy, so the Huang–Rhys factor is a lower bound. This isn't the light of a transition within Ag's own d or f shells, which wasn't calculated. This hybrid's light, as it's calculated here, wasn't checked against measurement.", "Where Ag has a partly filled d or f shell, its levels are less sure, since its starting structures and spins come from semilocal functionals, and a hybrid too can misplace such a shell.", "The charge 0 is stable by only 0.10 eV, which is within this method's error, so it may not be stable at all. HSE06 often makes so wide a gap too narrow, by a few tenths of an eV or, in the widest, by over 2 eV, so levels may lie further from one edge or both than is given, and one just inside the true gap may be missed."], "on DD-RSH-CAM": ["Our DFT code then relaxed the perfect cell and seven of the defect's structures in DD-RSH-CAM, on the same lattice. The perfect cell's atoms moved by up to 0.02 Å, which gained 0.13 eV, and the defect's structures were given the same moves beforehand. The valence-band top and the gap of 6.52 eV are DD-RSH-CAM's by our DFT code for the crystal's own cell, whose atoms were relaxed likewise, but on a k-mesh and with its symmetry kept. That widened the gap by 0.09 eV. DD-RSH-CAM's share of exact exchange falls from 100% at short range to 22% at long range, which is the inverse of the crystal's electronic permittivity, and is half way between at 0.3 Å. Where a band edge is made of d levels whose shell isn't full, DD-RSH-CAM's gap can be far too wide: by 1 to 3 eV in the monoxides from MnO to NiO (Liu et al., 2020, J. Phys.: Condens. Matter 32, 015502). In our tests it is 0.7 eV too wide in TiO₂, whose shell is empty, and in LiCoO₂, whose cobalt has no moment, it is 6.5 eV where HSE06 gives 4.2.", "At each structure's end our DFT code searched for a lower electronic state, with the net spin free. The atoms were held in that search, so it can miss a state that is lower only once they have moved. At a charge of +1 the state that counts is that search's, with opposed moments and no net spin, and lies 0.09 eV below the state with no net spin from which the search began, which is part of its gain on relaxing.", "At a charge of +1 the defect was also relaxed from the structure and spin that it has in HSE06, which gave no clearly lower state that it holds tightly.", "With r²SCAN, VASP also relaxed the states that are stable or nearly so in a larger supercell, of 144 atoms whose images lie 13.7 Å apart, and corrected them likewise. That changed their energies by +0.09 eV at +1, +0.05 eV at 0, +0.03 eV at −1, +0.06 eV at −2 and +0.15 eV at −3. DD-RSH-CAM wasn't run in that cell, and its energies at those charges are given the same changes. Any other charge takes the change of the nearest one that was repeated.", "As the Fermi level rises through the gap, the defect's charge goes from +1 to −1, then −2, then −3. (+1/−1) lies 1.25 eV above the valence-band top and 5.27 eV below the conduction-band bottom. It takes more than one electron at once, but there the charge 0 lies 0.01 eV higher, so near that a negative U isn't shown. (−1/−2) lies 2.16 eV above the valence-band top and 4.36 eV below the conduction-band bottom. (−2/−3) lies 3.10 eV above the valence-band top and 3.42 eV below the conduction-band bottom.", "Counting from the valence-band top, the study from r²SCAN's energies, in HSE06's gap of 5.3 eV, has (+1/0) at 0.93 eV; (0/−1) at 1.18 eV; (−1/−2) at 1.88 eV; (−2/−3) at 2.64 eV.", "At a charge of −3, it has 6 O at 2.27 to 2.44 Å, where Hf had 6 O at 2.10 Å. At a charge of −2, with one unpaired electron and 58% of the atoms' spin on one Ag, it has 6 O at 2.16 to 2.43 Å, where Hf had 6 O at 2.10 Å. At a charge of −1, with two unpaired electrons and 42% of the atoms' spin on one Ag, it has 6 O at 2.14 to 2.19 Å, where Hf had 6 O at 2.10 Å.", "The defect's own relaxation in DD-RSH-CAM gained 0.19 eV at +1, 0.04 eV at 0, 0.01 eV at −1, 0.01 eV at −2 and 0.02 eV at −3.", "At a charge of −2 the defect can capture an electron from the conduction-band bottom, which frees 3.42 eV. The atoms then move, by 1.8 amu^½ Å in mass-weighted distance, and give 1.28 eV to phonons, so the emission peaks at 2.14 eV. Of that relaxation, 0.42 eV is the correction for the cell's size, mostly for the ions' polarisation beyond it. The motion and its forces are only those within the cell. By the forces that set off that motion, the phonons' mean energy is 72 meV, and so the Huang–Rhys factor is 18. That makes the band 0.72 eV wide at half its height in the cold, and 0.76 eV at 300 K. The two states' parabolas cross 0.90 eV up, which is the classical barrier to capture without light. Any error in DD-RSH-CAM's gap passes into these energies. Stiff modes rule the phonons' mean energy, so the Huang–Rhys factor is a lower bound. This isn't the light of a transition within Ag's own d or f shells, which wasn't calculated. This hybrid's light, as it's calculated here, wasn't checked against measurement.", "Where Ag has a partly filled d or f shell, its levels are less sure, since its starting structures and spins come from semilocal functionals, and a hybrid too can misplace such a shell.", "The search can miss holes that are trapped on separate anions, and the hybrid was given a further start for them only where its notes say so, on one choice of atoms. So a state with several holes may lie lower than any here, by some tenths of an eV or more, which would move or add levels on the valence band's side."]}, "run_times": ["HSE06 single point, with a search for lower states, in our DFT code, 2 runs (72 atoms): 246 to 493 s each on 8 vCPUs (AMD EPYC, Intel Xeon).", "HSE06 relaxation, with a search for lower states, in our DFT code, 8 runs (72 atoms): 308 to 2,204 s each on 8 vCPUs (AMD EPYC, Intel Xeon).", "HSE06 band edges of the host in our DFT code (6 atoms): 9 s on 16 vCPUs (AMD EPYC).", "HSE06 relaxation of the host's own cell in our DFT code (6 atoms): 38 s on 8 vCPUs (Intel Xeon).", "HSE06 band edges of the host in our DFT code (6 atoms): 15 s on 8 vCPUs (AMD EPYC).", "DD-RSH-CAM single point, with a search for lower states, in our DFT code, 2 runs (72 atoms): 762 to 834 s each on 8 vCPUs (AMD EPYC, Intel Xeon).", "DD-RSH-CAM relaxation, with a search for lower states, in our DFT code, 8 runs (72 atoms): 475 to 12,484 s each on 8 vCPUs (AMD EPYC, Intel Xeon).", "DD-RSH-CAM band edges of the host in our DFT code (6 atoms): 15 s on 16 vCPUs (AMD EPYC).", "DD-RSH-CAM relaxation of the host's own cell in our DFT code (6 atoms): 37 s on 8 vCPUs (AMD EPYC).", "DD-RSH-CAM band edges of the host in our DFT code (6 atoms): 45 s on 8 vCPUs (Intel Xeon).", "HSE06 single point of a reference in our DFT code, 2 runs (1 to 2 atoms): 16 to 61 s each on 8 vCPUs (AMD EPYC).", "r²SCAN single point, with a search for lower states, in our DFT code, 6 runs (72 atoms): 51 to 372 s each on 8 vCPUs (AMD EPYC, Intel Xeon).", "r²SCAN single point of a reference in our DFT code, 2 runs (1 to 2 atoms): 4 to 7 s each on 8 vCPUs (AMD EPYC).", "G₀W₀ of the host in our DFT code (6 atoms): 7 s on 16 vCPUs (AMD EPYC).", "G₀W₀ of a doped supercell in our DFT code, 2 runs (72 atoms): 85 to 103 s each on 16 vCPUs (AMD EPYC)."]}